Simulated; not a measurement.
{"formula": "Ag2Zn2Ga", "space_group": "P4/mbm", "property": "orbital make-up of the electronic states", "method": {"name": "r²SCAN, with Löwdin's projections of the states", "program": "our DFT code", "known_error": "In our tests on 61 crystals, our DFT code and VASP agreed within 0.05 eV on a centre and 1 point on a share nine times in ten, but another choice of orbitals often changes a share by 10 to 60% of itself, and typically moves a centre by 0.1 eV, or by 0.3 for an early metal's d and 0.7 for a metal's p."}, "notes": ["Our DFT code projects the states on free atoms' orbitals, made orthogonal by Löwdin's method, and our own script averages over energy, so counts and shares are approximate.", "A shell's centre is the mean energy of the middle 80% of its filled states, over all its element's atoms, and its marks are the means around their 10% and 90% points. Its count includes its share of the bonds, so a formally empty shell has one too.", "In our tests against measurement (in arXiv:1505.05245 and arXiv:2007.11150), r²SCAN put the d states of Zn and Cd 1.6 to 3.2 eV too high.", "Energies are from the Fermi level, and states are counted down to −12 eV, or −17 for Zn 3d, Ga 4s and Ga 4p. A shell may have gaps between its marks, so its centre is a mean and needn't be a level. Weight in a distant band can pull a mark far out, and the centre too.", "Densities of states are of both spins, and are converged to about 5%, except beside narrow peaks and in dips. Those at the Fermi level are averaged over about 0.1 eV, so beside a steep edge they take in its tail."], "caution": "Some of these results are doubtful; see the notes after them.", "structure": {"cell": {"a": 7.832, "c": 2.779}, "sites": [["Ag", "4g", 0.1278, 0.6278, 0], ["Zn", "4h", 0.3288, 0.8288, 0.5], ["Ga", "2a", 0, 0, 0]], "relaxed_in": "r²SCAN", "starting_structure": "a calculated one from the Alexandria database"}, "values": {"filled_shells": {"Ag 4d": {"electrons_per_atom": 9.8, "centre_eV": -5.39, "lower_mark_eV": -6.9, "upper_mark_eV": -4.3}, "Zn 3d": {"electrons_per_atom": 10.0, "centre_eV": -7.74, "lower_mark_eV": -8.1, "upper_mark_eV": -6.9}, "Ga 4s": {"electrons_per_atom": 1.5, "centre_eV": -5.52, "lower_mark_eV": -8.8, "upper_mark_eV": -1.7}, "Ga 4p": {"electrons_per_atom": 2.4, "centre_eV": -3.46, "lower_mark_eV": -7.6, "upper_mark_eV": -0.6}}, "states_at_the_fermi_level_per_eV_per_atom": 0.25, "mean_states_per_eV_per_atom_in_ranges_from_the_fermi_level": {"−1.5 to 0 eV": 0.31, "−0.3 to 0 eV": 0.26, "0 to 0.3 eV": 0.25, "0 to 1.5 eV": 0.27}, "shares_at_the_fermi_level_percent": {"Ga 4p": 29, "Ga 4s": 7, "Ag 4d": 5, "Zn 3d": 1, "the rest": 58}, "states_at_the_fermi_level_per_eV_per_atom_of_its_element": {"Ag 4d": 0.033, "Zn 3d": 0.005, "Ga 4s": 0.08, "Ga 4p": 0.36}}, "ground_state": {"method": "r²SCAN", "program": "our DFT code", "energy_above_hull_meV_per_atom": 119, "magnetic_order": "none"}, "notes_on_the_results": {"notes": ["Within 1.5 eV of the Fermi level the density of states, per eV and atom and averaged over about 0.1 eV, is highest (0.35) at +0.75 eV. Within 1.5 eV of the Fermi level it is lowest (0.24) at +0.35 eV.", "The rest of the states lies in shells that aren't named, such as most elements' outer s, or in no orbital, as between the atoms. At the Fermi level it is so large that the named shells are a poor description. Most metals' empty p shells aren't projected on, so their neighbours' counts and shares take in part of that weight."]}, "run_times": {"this_property": ["Our DFT code, r²SCAN single point with density of states (10 atoms, 325 k-points, 1,944-point k-mesh for the density of states): 9 s on 16 vCPUs (AMD EPYC)."]}}